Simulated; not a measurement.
{"material": "amorphous Ni₆₇W₁₇Zr₁₆", "family": "amorphous metals", "design": {"base": "Ni", "second": "Zr", "second_percent": 16, "third": "W", "third_percent": 17, "fourth": null, "fourth_percent": 0}, "nominal_atomic_percent": {"Ni": 67.0, "W": 17.0, "Zr": 16.0}, "method": "One cell of this glass, which learned potentials quenched from the melt and DFT then relaxed. One cell's values scatter about the glass's. So fast a quench leaves more disorder than a real glass has, and the composition may really crystallise or unmix. VASP then calculated the cells in r²SCAN at one k-point, without spin. A cell counts as relaxed if no force is over 0.15 eV/Å. For the moduli, our DFT code relaxed the atoms of this cell further, to a tolerance of 0.01 eV/Å, in r²SCAN at one k-point, at VASP's volume and with spin treated as in VASP. No atom moved by more than 0.03 Å. Our DFT code then relaxed the atoms again under each of six strains, at ±1%. A cell gives no moduli if an atom then moves by over 0.15 Å. One k-point is coarse for a metal, so a finer mesh could move the moduli either way. The moduli are Voigt's averages, an upper bound. Neighbours are counted within the mean of their solid-angle shells, and their means are over the atoms. The mean bond length is over all those pairs. The check against measurements used each kind of bond's median instead, and not this mean. The formation energy is from the elements' crystals and molecules, whose runs had their own cutoff and k-meshes, with no correction.", "check_against_measurements": {"summary": "Against measurements on amorphous metals, this method's mean error, and its root-mean-square error in a change, were: density 3% high and 9% (31 cases); Young's modulus 9% low and 17% (58 cases, and 2 with no value). Over amorphous materials of all sorts, they were 1% high and 2% for 50 bond lengths, and 1% high and 13% for 53 coordination numbers. No formation energy or thermal conductivity was compared. Magnetisations were compared almost only for alloys rich in Fe, Co and Ni. The spins start parallel, so a dilute alloy can keep a moment here and really be no ferromagnet, as Co₄₅Y₅₅ did, with 0.12 T. Moduli for which DFT relaxed the atoms under strain, as here, weren't compared with measurements. In those that were, a learned potential proposed how the atoms shift, which relaxes them less fully, and so gives stiffer values. So this record's method is probably further below measured moduli, on average, than that comparison shows.", "properties": {"density": {"bar": "missed, with an error in a change of 9%, against a bar of 5.5% and 80% for predicting no change", "least_change_taken_as_resolved": "10%"}, "Young's modulus": {"bar": "unchecked", "least_change_taken_as_resolved": "22%"}}}, "atoms_in_the_cell": {"Ni": 67, "W": 17, "Zr": 16}, "density_g_per_cm3": 10.659, "youngs_modulus_gpa": 122.549, "mean_coordination": 12.02, "mean_bond_length_angstrom": 2.682, "formation_energy_ev_per_atom": -0.081, "bulk_modulus_gpa": 201.257, "shear_modulus_gpa": 43.814, "failures": [], "structure_from_the_learned_potential": {"cubic_cell_side_angstrom": 10.983, "positions_angstrom": {"Ni": [[6.423, 9.478, 8.244], [9.304, 1.481, 10.892], [2.175, 8.509, 2.279], [4.114, 1.241, 1.0], [5.103, 10.355, 5.919], [8.845, 1.637, 5.745], [3.078, 8.907, 9.194], [0.332, 9.557, 0.961], [10.069, 6.01, 9.004], [5.626, 3.267, 10.659], [10.786, 0.342, 6.693], [2.717, 0.395, 5.793], [2.022, 4.546, 1.661], [10.514, 0.561, 2.047], [5.772, 4.929, 3.522], [9.113, 6.815, 7.038], [2.646, 0.592, 9.627], [1.928, 10.858, 2.772], [4.139, 1.799, 6.982], [0.871, 4.273, 8.648], [5.174, 7.439, 9.433], [3.623, 3.994, 3.517], [8.711, 10.516, 7.231], [7.477, 2.435, 9.216], [6.917, 7.248, 7.769], [4.3, 4.233, 1.323], [1.082, 9.941, 5.183], [6.733, 1.186, 0.215], [4.126, 10.601, 7.976], [0.553, 6.312, 7.054], [2.611, 10.034, 0.401], [1.676, 7.917, 10.84], [2.138, 8.042, 6.697], [5.358, 3.417, 8.242], [7.267, 3.452, 6.91], [4.904, 1.438, 9.388], [0.55, 8.163, 8.618], [10.224, 5.595, 5.328], [1.004, 4.119, 6.245], [9.412, 10.472, 4.886], [5.755, 9.15, 3.744], [7.938, 10.898, 9.445], [9.849, 5.803, 3.074], [9.509, 1.554, 8.359], [1.475, 1.087, 0.723], [4.608, 5.122, 9.709], [6.259, 0.038, 2.232], [8.066, 9.55, 3.2], [0.434, 2.205, 9.917], [2.67, 2.82, 5.29], [0.609, 5.301, 10.762], [9.713, 3.798, 9.903], [5.364, 6.972, 4.989], [4.133, 9.9, 2.163], [3.028, 6.013, 0.258], [1.721, 10.152, 7.673], [4.538, 8.214, 7.15], [7.071, 2.87, 4.608], [2.158, 2.344, 2.636], [9.271, 7.731, 4.509], [3.119, 4.033, 7.569], [6.19, 8.65, 1.462], [4.06, 8.074, 0.488], [7.0, 0.295, 4.559], [9.354, 7.936, 1.949], [9.712, 3.506, 4.317], [8.957, 8.662, 8.62]], "W": [[7.864, 3.368, 0.525], [10.536, 8.715, 6.494], [6.102, 5.882, 0.746], [5.937, 2.626, 2.221], [7.216, 7.038, 2.911], [7.46, 7.736, 10.405], [10.847, 9.329, 3.285], [8.377, 1.536, 2.87], [1.148, 4.555, 3.874], [0.697, 6.653, 1.796], [2.98, 5.738, 5.585], [1.003, 7.264, 4.477], [5.042, 5.784, 7.277], [7.997, 4.357, 2.787], [10.201, 7.831, 10.605], [9.043, 5.727, 0.539], [4.988, 3.744, 5.641]], "Zr": [[5.198, 10.165, 10.457], [10.936, 10.628, 9.485], [6.583, 1.006, 7.188], [2.827, 3.19, 10.358], [9.732, 3.801, 7.193], [7.333, 5.115, 9.092], [8.484, 10.172, 0.803], [2.484, 6.377, 8.751], [7.581, 5.544, 5.474], [3.888, 6.591, 2.749], [0.411, 1.495, 4.412], [1.552, 1.894, 7.624], [3.411, 8.973, 4.676], [7.274, 8.844, 5.789], [10.733, 3.245, 1.517], [4.35, 1.089, 3.98]]}}, "structure_relaxed_by_dft": {"cubic_cell_side_angstrom": 10.989, "positions_angstrom": {"Ni": [[6.435, 9.48, 8.232], [9.283, 1.481, 10.911], [2.184, 8.511, 2.259], [4.091, 1.183, 1.001], [5.132, 10.398, 5.92], [8.836, 1.653, 5.715], [3.024, 8.885, 9.195], [0.304, 9.599, 0.938], [10.041, 6.003, 8.981], [5.563, 3.201, 10.639], [10.792, 0.43, 6.67], [2.725, 0.412, 5.771], [2.041, 4.569, 1.674], [10.45, 0.547, 2.118], [5.798, 4.936, 3.546], [9.159, 6.847, 7.013], [2.545, 0.531, 9.67], [1.948, 10.849, 2.786], [4.206, 1.767, 6.942], [0.866, 4.257, 8.69], [5.188, 7.399, 9.47], [3.641, 4.048, 3.549], [8.741, 10.516, 7.186], [7.528, 2.432, 9.227], [6.908, 7.264, 7.74], [4.339, 4.338, 1.314], [1.09, 9.991, 5.18], [6.71, 1.14, 0.166], [4.077, 10.571, 7.964], [0.579, 6.317, 7.056], [2.62, 10.015, 0.426], [1.674, 7.903, 10.882], [2.17, 8.088, 6.762], [5.409, 3.409, 8.212], [7.312, 3.415, 6.88], [4.725, 1.455, 9.369], [0.534, 8.164, 8.626], [10.287, 5.574, 5.327], [1.079, 4.118, 6.289], [9.496, 10.535, 4.798], [5.77, 9.128, 3.754], [7.967, 10.864, 9.438], [9.816, 5.824, 3.124], [9.507, 1.556, 8.359], [1.377, 1.057, 0.768], [4.599, 5.065, 9.699], [6.245, 0.053, 2.237], [8.08, 9.569, 3.208], [0.397, 2.192, 9.903], [2.693, 2.803, 5.27], [0.581, 5.364, 10.768], [9.683, 3.818, 9.952], [5.388, 6.974, 4.987], [4.152, 9.901, 2.199], [3.042, 6.018, 0.232], [1.659, 10.169, 7.684], [4.559, 8.193, 7.158], [7.059, 2.876, 4.571], [2.252, 2.373, 2.602], [9.289, 7.724, 4.527], [3.157, 3.995, 7.638], [6.225, 8.72, 1.451], [4.107, 8.055, 0.53], [7.015, 0.286, 4.567], [9.329, 7.936, 1.954], [9.722, 3.52, 4.293], [8.993, 8.679, 8.639]], "W": [[7.793, 3.348, 0.522], [10.541, 8.792, 6.487], [6.065, 5.995, 0.705], [5.887, 2.661, 2.199], [7.191, 7.045, 2.903], [7.488, 7.789, 10.379], [10.902, 9.262, 3.284], [8.316, 1.555, 2.814], [1.159, 4.577, 3.905], [0.685, 6.621, 1.877], [3.001, 5.734, 5.613], [1.037, 7.298, 4.53], [5.042, 5.766, 7.262], [8.001, 4.389, 2.783], [10.235, 7.796, 10.646], [9.006, 5.755, 0.544], [4.995, 3.734, 5.644]], "Zr": [[5.187, 10.148, 10.427], [10.883, 10.622, 9.47], [6.614, 0.979, 7.253], [2.75, 3.158, 10.485], [9.787, 3.781, 7.173], [7.356, 5.111, 9.053], [8.47, 10.166, 0.824], [2.493, 6.348, 8.76], [7.617, 5.543, 5.479], [3.901, 6.618, 2.78], [0.428, 1.529, 4.375], [1.631, 1.877, 7.66], [3.424, 8.984, 4.701], [7.325, 8.84, 5.78], [10.735, 3.259, 1.506], [4.378, 1.09, 3.968]]}}, "run_times": ["melt and quench on the learned potential PET-MAD-S 1.6, 6 runs (100 atoms): 4,211 to 6,060 s each on 4 vCPUs (AMD EPYC, Intel Xeon).", "tight r²SCAN relaxation in our DFT code, 6 runs (100 atoms): 36 to 182 s each on 16 vCPUs (AMD EPYC, Intel Xeon).", "r²SCAN relaxations in our DFT code at a strain of each sign, 25 runs (100 atoms): 54 to 302 s each on 16 vCPUs (AMD EPYC, Intel Xeon)."]}